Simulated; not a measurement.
{"formula": "Na2Al2Si3O10", "space_group": "C2", "property": "electric field gradients and quadrupole couplings", "method": {"name": "r²SCAN", "program": "dft", "known_error": "In our tests on 74 crystals, 83 quadrupole couplings of various elements lay typically 10% from the measured ones, and within 25% four times in five, though small ones can be far off."}, "notes": ["The gradients are for atoms at rest. Vzz is the tensor's principal value of largest size. A coupling is the size of eQVzz/h, for the isotope's tabulated quadrupole moment Q (Stone, IAEA, INDC(NDS)-0833, 2021). A site's number counts its element's sites in the structure's order.", "The remaining notes are on the crystal's structure and ground state.", "The gap in r²SCAN is typically 20 to 30% too narrow, by our tests."], "caution": "Some of these results are doubtful; see the notes after them.", "values": {"sites": {"Na1": {"Vzz_1e21_V_per_m2": -0.94, "asymmetry": 0.55, "isotope": "23Na", "quadrupole_coupling_size_MHz": 2.36, "highest_NQR_line_MHz": 1.24}, "Na2": {"Vzz_1e21_V_per_m2": -1.1, "asymmetry": 0.5, "isotope": "23Na", "quadrupole_coupling_size_MHz": 2.77, "highest_NQR_line_MHz": 1.44}, "Al1": {"Vzz_1e21_V_per_m2": -0.56, "asymmetry": 0.88, "Vzz_axis": "at 25° to its shortest bond (to O)", "isotope": "27Al", "quadrupole_coupling_size_MHz": 2.0, "highest_NQR_line_MHz": 0.541}, "Al2": {"Vzz_1e21_V_per_m2": 1.74, "asymmetry": 0.42, "Vzz_axis": "at 54° to its shortest bond (to O)", "isotope": "27Al", "quadrupole_coupling_size_MHz": 6.18, "highest_NQR_line_MHz": 1.79}, "Si1": {"Vzz_1e21_V_per_m2": -1.58, "asymmetry": 0.63}, "Si2": {"Vzz_1e21_V_per_m2": -1.91, "asymmetry": 0.37}, "Si3": {"Vzz_1e21_V_per_m2": 2.21, "asymmetry": 0.92}, "Si4": {"Vzz_1e21_V_per_m2": 2.23, "asymmetry": 0.72}, "O1": {"Vzz_1e21_V_per_m2": 5.87, "asymmetry": 0.61, "isotope": "17O", "quadrupole_coupling_size_MHz": 3.63, "highest_NQR_line_MHz": 1.03}, "O2": {"Vzz_1e21_V_per_m2": 7.72, "asymmetry": 0.46, "isotope": "17O", "quadrupole_coupling_size_MHz": 4.78, "highest_NQR_line_MHz": 1.38}, "O3": {"Vzz_1e21_V_per_m2": 5.87, "asymmetry": 0.17, "isotope": "17O", "quadrupole_coupling_size_MHz": 3.64, "highest_NQR_line_MHz": 1.08}, "O4": {"Vzz_1e21_V_per_m2": 7.76, "asymmetry": 0.33, "isotope": "17O", "quadrupole_coupling_size_MHz": 4.8, "highest_NQR_line_MHz": 1.41}, "O5": {"Vzz_1e21_V_per_m2": 5.94, "asymmetry": 0.17, "isotope": "17O", "quadrupole_coupling_size_MHz": 3.67, "highest_NQR_line_MHz": 1.1}, "O6": {"Vzz_1e21_V_per_m2": 5.87, "asymmetry": 0.42, "isotope": "17O", "quadrupole_coupling_size_MHz": 3.63, "highest_NQR_line_MHz": 1.06}, "O7": {"Vzz_1e21_V_per_m2": 5.81, "asymmetry": 0.08, "isotope": "17O", "quadrupole_coupling_size_MHz": 3.6, "highest_NQR_line_MHz": 1.08}, "O8": {"Vzz_1e21_V_per_m2": 5.58, "asymmetry": 0.68, "isotope": "17O", "quadrupole_coupling_size_MHz": 3.46, "highest_NQR_line_MHz": 0.963}, "O9": {"Vzz_1e21_V_per_m2": 5.08, "asymmetry": 0.76, "isotope": "17O", "quadrupole_coupling_size_MHz": 3.14, "highest_NQR_line_MHz": 0.865}, "O10": {"Vzz_1e21_V_per_m2": 5.23, "asymmetry": 0.61, "isotope": "17O", "quadrupole_coupling_size_MHz": 3.24, "highest_NQR_line_MHz": 0.914}}}, "structure": {"cell": {"a": 15.98, "b": 6.397, "c": 11.483, "beta": 133.7}, "sites": [["Na", "4c", 0.1178, 0, 0.3588], ["Na", "4c", 0.2486, 0.2854, 0.8609], ["Al", "4c", 0.0987, 0.5161, 0.2221], ["Al", "4c", 0.1312, 0.763, 0.7177], ["Si", "2a", 0, 0.9003, 0], ["Si", "2b", 0, 0.1468, 0.5], ["Si", "4c", 0.0943, 0.5193, 0.4637], ["Si", "4c", 0.1264, 0.2734, 0.0223], ["O", "4c", -0.0058, 0.7119, 0.6455], ["O", "4c", 0.0313, 0.2878, 0.4148], ["O", "4c", 0.0449, 0.4479, 0.8873], ["O", "4c", 0.0603, 1.0421, 0.9553], ["O", "4c", 0.1008, 0.7662, 0.1597], ["O", "4c", 0.1146, 1.0166, 0.645], ["O", "4c", 0.1537, 0.3272, 0.1829], ["O", "4c", 0.1585, 0.5529, 0.6486], ["O", "4c", 0.1777, 0.5093, 0.4298], ["O", "4c", 0.249, 0.2538, 0.0709]], "relaxed_in": "r²SCAN", "starting_structure": "a calculated one from the Materials Project"}, "ground_state": {"method": "r²SCAN", "program": "dft", "energy_above_hull_meV_per_atom": 45, "magnetic_order": "none"}, "notes_on_the_results": {"notes": ["By Löwdin's projections, Al1's p orbital along the axis of Vzz holds 0.39 electrons, and the two across it 0.39 each on average; Al2's p orbital along the axis of Vzz holds 0.37 electrons, and the two across it 0.40 each on average. These counts move charge from anions to cations, so they compare only between sites with like neighbours, and to about 0.03 electron. In our tests an imbalance of under 0.2 electron followed the gradient poorly.", "Where the asymmetry is near 1, Vzz's sign and axis say little.", "The remaining notes are on the crystal's structure and ground state.", "Learned potentials relaxed some other structures of this formula and put them higher, and DFT didn't calculate them, so one may still be lower."]}, "run_times": {"this_property": ["r²SCAN single point with electric field gradients (34 atoms, 96 k-points): 22 s on 16 vCPUs (AMD EPYC).", "r²SCAN single point (34 atoms, 96 k-points): 27 s on 16 vCPUs (AMD EPYC).", "Together these used 13 vCPU-minutes."]}}